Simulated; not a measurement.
{"material": "TiN(001) on Ta-ended Ta₂B(001) (CuAl₂ structure)", "family": "metal films on borides", "design": {"metal": "TiN(001)", "substrate": "Ta2B(001):Ta"}, "interface": "TiN(001) on Ta-ended Ta₂B(001) (CuAl₂ structure)", "metal_structure": "rock salt", "model": "A clean film on a clean face, at 0 K. It is strained to a common cell with at least six of its atoms to a layer, and never to a smaller one or a multiple of that, even where the two lattices match, so it usually meets the face at many different sites. The work of adhesion is the work to part them, or twice the metal's surface energy if that is less. The contact angle follows from it by the Young–Dupré equation.", "method": "r²SCAN+rVV10 with PAW at 450 eV, in the DFT code. The learned potential PET-MAD searched for the face's reconstruction and the film's placing, and DFT relaxed the lowest that it found, with the ceramic's lower half held and the film's outer layers rigid. There is no dipole correction. The metal's surface energy is for the film's own strain, by r²SCAN+rVV10, with its own PAW datasets and a smooth cutoff centred on 510 eV. The crystal was strained in the plane as the film is, and its planes' spacing was relaxed. A slab of eight such planes, with one cell in the plane and so no room to reconstruct, was relaxed, and counted from that crystal. With no strain that method gives 1.77 J/m², against 1.78 at 450 eV in the DFT code. Each material's crystal, the ceramic's surface energy and an insulator's band edges were calculated once beforehand, and aren't among this design's timed runs. The crystals and edges are from the DFT code, and a surface energy whose method isn't given above is from the DFT code.", "check_against_measurements": {"summary": "The work of adhesion was compared with published wetting, mostly read at second hand (Samsonov 1973, Passerone 2006 and 2007, and others). Nearly all is of liquid drops, whose works were divided by 0.78, the median ratio of the liquids' measured tensions to the calculated surface energies. On 18 pairs, changes were 1.21 J/m² off, against 1.36 for predicting none. All 18 were calculated to wet fully, though 13 were measured at over 90°, perhaps on oxidised faces. Each value is then twice the metal's surface energy, whatever the substrate. With one disputed pair, Cu on TiB₂, the method is no better than predicting no change. The height is unchecked. Those pairs are all on TiB₂, ZrB₂ and HfB₂, so the other borides are unchecked, as are films of Sb, Bi and compounds.", "properties": {"work of adhesion": {"bar": "missed, with an error in a change of 1.21 J/m² where at most 0.45 was allowed, and 55% of signs right where 80% were needed", "least_change_taken_as_resolved": "1.3 J/m²"}}}, "warnings": ["This face's ending names its highest atoms, or an ionic crystal's highest cation, which needn't make up its whole outer plane.", "The film is perfectly ordered, and none of its elements is let gather at a face. Its contact angle is only formal."], "caution": "Some of these results are doubtful; see the notes after them.", "work_of_adhesion_J_per_m2": 3.17, "work_to_part_J_per_m2": 3.69, "work_to_part_before_sides_relax_J_per_m2": 4.21, "work_to_part_by_PET_MAD_J_per_m2": 3.07, "given_back_as_sides_relax_J_per_m2": {"film": 0.17, "ceramic": 0.34}, "contact_angle_degrees": 0, "metal_surface_energy_J_per_m2": 1.58, "ceramic_surface_energy_mean_of_both_faces_J_per_m2": 3.34, "first_layer_above_highest_ceramic_atom_angstrom": 2.26, "first_layer_to_nearest_ceramic_atom": {"N–Ta": {"least_angstrom": 2.28, "mean_angstrom": 2.28, "film_atoms": 4, "film_atoms_near_the_least": 4, "near_means_within_angstrom": 0.35}, "N–B": {"least_angstrom": 4.05, "mean_angstrom": 4.05, "film_atoms": 4, "film_atoms_near_the_least": 4, "near_means_within_angstrom": 0.35}, "Ti–Ta": {"least_angstrom": 2.76, "mean_angstrom": 2.93, "film_atoms": 4, "film_atoms_near_the_least": 4, "near_means_within_angstrom": 0.35}, "Ti–B": {"least_angstrom": 3.55, "mean_angstrom": 4.07, "film_atoms": 4, "film_atoms_near_the_least": 2, "near_means_within_angstrom": 0.35}}, "in_the_top_angstrom_of_a_cell_of_the_bare_face": "4 Ta", "area_angstrom2": 33.4, "film_principal_strains": [-0.0335, -0.0335], "angle_as_laid_between_film_shortest_in_plane_bond_and_face_shortest_repeat_degrees": 45.0, "k_mesh": [5, 5, 1], "crystals": ["Ta₂B is indexed in I4/mcm, with a = 5.775 Å, c = 4.853 Å, as DFT relaxed it. It started from the Crystallography Open Database's entry 1511330, which PET-MAD relaxed first."], "structure_relaxed_by_PET_MAD": {"cell_angstrom": [[5.775, 0.0, 0.0], [0.0, 5.775, 0.0], [0.0, 0.0, 27.645]], "elements": ["Ta", "Ta", "Ta", "Ta", "B", "B", "Ta", "Ta", "Ta", "Ta", "B", "B", "Ta", "Ta", "Ta", "Ta", "B", "B", "Ta", "Ta", "Ta", "Ta", "B", "B", "Ti", "Ti", "Ti", "Ti", "N", "N", "N", "N", "Ti", "Ti", "Ti", "Ti", "N", "N", "N", "N", "Ti", "Ti", "Ti", "Ti", "N", "N", "N", "N", "Ti", "Ti", "Ti", "Ti", "N", "N", "N", "N"], "positions_angstrom": [[4.601, 4.066, 13.507], [1.18, 1.706, 13.51], [1.712, 4.596, 13.507], [4.067, 1.178, 13.508], [2.889, 2.885, 12.09], [0.001, 5.775, 12.087], [1.95, 0.938, 11.001], [4.836, 1.951, 11.001], [3.826, 4.837, 11.001], [0.939, 3.825, 11.002], [0.001, -0.001, 9.934], [2.888, 2.887, 9.932], [4.812, 3.85, 8.572], [0.963, 1.925, 8.572], [1.925, 4.812, 8.572], [3.85, 0.963, 8.572], [2.888, 2.888, 7.351], [5.775, 5.775, 7.35], [1.92, 0.968, 6.147], [4.807, 1.92, 6.148], [3.855, 4.808, 6.148], [0.967, 3.854, 6.148], [5.775, 5.774, 5.5], [2.887, 2.888, 5.5], [5.775, 2.882, 15.732], [5.776, 5.77, 15.744], [8.664, 2.884, 15.744], [8.662, 5.772, 15.732], [7.2, 1.46, 15.726], [7.24, 4.347, 15.725], [4.313, 1.419, 15.725], [4.352, 4.308, 15.723], [7.224, 4.334, 17.881], [7.211, 1.446, 17.882], [4.337, 4.321, 17.882], [4.324, 1.433, 17.882], [5.776, 2.882, 17.87], [5.776, 5.77, 17.868], [8.663, 2.882, 17.868], [8.663, 5.77, 17.87], [5.776, 2.883, 20.032], [5.776, 5.771, 20.032], [8.664, 2.883, 20.032], [8.664, 5.771, 20.032], [7.22, 1.439, 20.032], [7.22, 4.327, 20.032], [4.332, 1.439, 20.032], [4.332, 4.327, 20.032], [7.22, 4.327, 22.145], [7.22, 1.439, 22.145], [4.332, 4.327, 22.145], [4.332, 1.439, 22.145], [5.776, 2.883, 22.145], [5.776, 5.771, 22.145], [8.664, 2.883, 22.145], [8.664, 5.771, 22.145]]}, "structure_relaxed_by_DFT": {"cell_angstrom": [[5.775, 0.0, 0.0], [0.0, 5.775, 0.0], [0.0, 0.0, 27.645]], "elements": ["Ta", "Ta", "Ta", "Ta", "B", "B", "Ta", "Ta", "Ta", "Ta", "B", "B", "Ta", "Ta", "Ta", "Ta", "B", "B", "Ta", "Ta", "Ta", "Ta", "B", "B", "Ti", "Ti", "Ti", "Ti", "N", "N", "N", "N", "Ti", "Ti", "Ti", "Ti", "N", "N", "N", "N", "Ti", "Ti", "Ti", "Ti", "N", "N", "N", "N", "Ti", "Ti", "Ti", "Ti", "N", "N", "N", "N"], "positions_angstrom": [[4.679, 3.985, 13.438], [1.097, 1.79, 13.438], [1.791, 4.679, 13.438], [3.985, 1.097, 13.438], [2.888, 2.888, 12.168], [0.0, 5.775, 12.165], [1.94, 0.949, 10.996], [4.826, 1.94, 10.996], [3.836, 4.826, 10.996], [0.949, 3.836, 10.996], [-0.0, 0.0, 9.834], [2.887, 2.888, 9.831], [4.812, 3.85, 8.572], [0.963, 1.925, 8.572], [1.925, 4.812, 8.572], [3.85, 0.963, 8.572], [2.888, 2.888, 7.351], [5.775, 5.775, 7.35], [1.92, 0.968, 6.147], [4.807, 1.92, 6.148], [3.855, 4.808, 6.148], [0.967, 3.854, 6.148], [5.775, 5.774, 5.5], [2.887, 2.888, 5.5], [5.776, 2.888, 15.726], [5.776, 5.776, 15.718], [8.663, 2.888, 15.718], [8.663, 5.776, 15.726], [7.19, 1.474, 15.668], [7.249, 4.361, 15.668], [4.303, 1.415, 15.668], [4.361, 4.303, 15.668], [7.229, 4.342, 17.792], [7.21, 1.454, 17.792], [4.342, 4.322, 17.792], [4.322, 1.434, 17.792], [5.776, 2.888, 17.852], [5.776, 5.776, 17.832], [8.663, 2.888, 17.832], [8.663, 5.776, 17.852], [5.776, 2.888, 20.0], [5.776, 5.776, 20.0], [8.664, 2.888, 20.0], [8.664, 5.776, 20.0], [7.22, 1.444, 20.0], [7.22, 4.332, 20.0], [4.332, 1.444, 20.0], [4.332, 4.332, 20.0], [7.22, 4.332, 22.113], [7.22, 1.444, 22.113], [4.332, 4.332, 22.113], [4.332, 1.444, 22.113], [5.776, 2.888, 22.113], [5.776, 5.776, 22.113], [8.664, 2.888, 22.113], [8.664, 5.776, 22.113]]}, "work_of_adhesion_is_capped": "The calculated work to part is larger than the metal's own work of cohesion, so the work of adhesion is the latter. The work to part is the interface's, and a margin of under about 0.1 J/m² doesn't settle which would break first.", "notes_on_the_results": {"warnings": ["To fit the cell, the film's area is reduced by over 5%. The metal's surface energy is that strained film's. The comparison with measurements used unstrained ones, so it doesn't test this one.", "The work to part, the contact angle and any cap on the work of adhesion are the strained film's too. A thick film or a drop would shed the strain, and its values would need a less strained cell."]}, "run_times": ["search of a film's placings with PET-MAD (56 atoms): 73 s on 16 vCPUs (AMD EPYC).", "r²SCAN+rVV10 relaxation of a slab, 5 runs (24 to 56 atoms): 34 to 205 s each on 16 vCPUs (AMD EPYC, Intel Xeon).", "r²SCAN+rVV10 relaxation of a metal's crystal and slab, 2 runs (16 atoms): 81 to 111 s each on 16 vCPUs (Intel Xeon)."]}